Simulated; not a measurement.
{"formula": "MgTiWO6", "space_group": "P-31c", "property": "phonon spectrum", "method": {"name": "harmonic phonons by finite displacements in r²SCAN", "program": "Our DFT code for the forces and phonopy 4.13 for the interpolation, with our own scripts for the force constants and sums", "known_error": "In our tests of r²SCAN, 11 of 136 crystals with a measured structure had an imaginary mode, and in 7 crystals whose lowest mode was at 20i to 73i cm⁻¹, VASP's lay within 9 cm⁻¹ of it."}, "notes": ["The force constants are from frozen waves at 4 distinct wavevectors, on a superlattice that is at least 10 Å across.", "The LO–TO splitting is from Born charges and ε∞ found by perturbation theory in our DFT code with r²SCAN.", "The zone's boundary is listed only where a wave doubles the cell.", "The dispersion's lines are in the reciprocal axes of the conventional cell, and run from Γ up to the wave that doubles the primitive cell. A point with * is interpolated, which is least sure for the lowest branches, and can make a real mode imaginary. At ζ = 0 the longitudinal modes have their shift for that direction.", "A negative frequency is an imaginary one.", "The values leave out spin–orbit coupling.", "The remaining notes are on the crystal's structure and ground state.", "In a wide-gap oxide of Ti, V, Nb, Ta, Mo or W, the gap in r²SCAN is typically 0 to 15% below the measured edge of absorption, by our tests."], "caution": "Some of these results are doubtful; see the notes after them.", "structure": {"cell": {"a": 5.034, "c": 9.008}, "sites": [["Mg", "2b", 0, 0, 0], ["Ti", "2c", "1/3", "2/3", 0.25], ["W", "2d", "2/3", "1/3", 0.25], ["O", "12i", 0.0059, 0.3557, 0.6345]], "relaxed_in": "r²SCAN", "starting_structure": "a calculated one from the Alexandria database"}, "values": {"has_imaginary_modes": true, "most_imaginary_frequency_cm-1": -112, "most_imaginary_at": "Γ", "highest_frequency_cm-1": 814, "optical_frequencies_at_gamma_cm-1": [-112, -112, 80, 80, 140, 182, 182, 206, 206, 220, 220, 241, 241, 249, 252, 252, 272, 272, 299, 319, 322, 362, 362, 367, 367, 386, 399, 429, 429, 436, 443, 444, 444, 472, 472, 477, 477, 589, 589, 589, 611, 611, 649, 649, 657, 658, 660, 660, 730, 800, 800], "frequencies_at_zone_boundary_cm-1": {"A": [-110, -110, 54, 54, 54, 54, 95, 95, 194, 194, 194, 194, 237, 237, 237, 237, 256, 256, 256, 256, 304, 304, 332, 332, 365, 365, 365, 365, 393, 393, 439, 439, 439, 439, 444, 444, 473, 473, 473, 473, 600, 600, 600, 600, 655, 655, 655, 655, 658, 658, 730, 730, 800, 800], "M": [-56, -54, 70, 94, 119, 138, 147, 174, 174, 188, 213, 217, 225, 229, 239, 248, 261, 264, 265, 274, 309, 312, 328, 328, 336, 341, 342, 349, 404, 408, 422, 427, 448, 452, 472, 476, 488, 491, 527, 551, 578, 582, 614, 623, 628, 652, 660, 669, 670, 703, 708, 731, 805, 809], "L": [-55, -55, 83, 83, 124, 124, 165, 165, 182, 182, 217, 217, 229, 229, 239, 239, 256, 256, 276, 276, 314, 314, 325, 325, 334, 334, 345, 345, 414, 414, 421, 421, 449, 449, 474, 474, 490, 490, 534, 534, 585, 585, 615, 615, 647, 647, 658, 658, 690, 690, 718, 718, 807, 807]}, "dispersion_cm-1": {"(ζ, 0, 0)": {"ζ = 0": [-112, -112, 0, 0, 0, 80, 80, 140, 182, 206, 206, 213, 220, 236, 241, 249, 252, 252, 272, 272, 299, 319, 322, 356, 362, 362, 367, 386, 399, 402, 429, 436, 443, 444, 444, 472, 472, 473, 477, 589, 589, 589, 594, 611, 649, 649, 652, 657, 658, 660, 730, 778, 800, 800], "ζ = 1/4*": [-84, -72, 58, 63, 82, 122, 125, 130, 174, 189, 212, 227, 231, 235, 247, 248, 250, 264, 266, 272, 304, 312, 325, 345, 351, 355, 361, 367, 406, 409, 421, 421, 450, 458, 460, 476, 478, 491, 492, 564, 583, 594, 600, 609, 638, 650, 656, 663, 667, 675, 726, 756, 800, 812], "ζ = 1/2": [-56, -54, 70, 94, 119, 138, 147, 174, 174, 188, 213, 217, 225, 229, 239, 248, 261, 264, 265, 274, 309, 312, 328, 328, 336, 341, 342, 349, 404, 408, 422, 427, 448, 452, 472, 476, 488, 491, 527, 551, 578, 582, 614, 623, 628, 652, 660, 669, 670, 703, 708, 731, 805, 809]}, "(ζ, ζ, 0)": {"ζ = 0": [-112, -112, 0, 0, 0, 80, 80, 140, 182, 206, 206, 213, 220, 236, 241, 249, 252, 252, 272, 272, 299, 319, 322, 356, 362, 362, 367, 386, 399, 402, 429, 436, 443, 444, 444, 472, 472, 473, 477, 589, 589, 589, 594, 611, 649, 649, 652, 657, 658, 660, 730, 778, 800, 800], "ζ = 1/3*": [51, 79, 90, 90, 130, 130, 160, 160, 215, 215, 225, 234, 234, 237, 242, 245, 245, 266, 289, 289, 303, 303, 325, 325, 327, 329, 339, 339, 377, 381, 414, 414, 446, 446, 476, 483, 490, 490, 529, 529, 590, 590, 615, 627, 632, 632, 660, 660, 699, 708, 708, 720, 808, 808], "ζ = 1/2": [-56, -54, 70, 94, 119, 138, 147, 174, 174, 188, 213, 217, 225, 229, 239, 248, 261, 264, 265, 274, 309, 312, 328, 328, 336, 341, 342, 349, 404, 408, 422, 427, 448, 452, 472, 476, 488, 491, 527, 551, 578, 582, 614, 623, 628, 652, 660, 669, 670, 703, 708, 731, 805, 809]}, "(0, 0, ζ)": {"ζ = 0": [-112, -109, 0, 0, 0, 80, 80, 140, 182, 182, 206, 206, 220, 220, 241, 241, 252, 252, 272, 272, 292, 319, 322, 338, 362, 362, 367, 367, 386, 399, 429, 429, 436, 444, 444, 452, 472, 472, 477, 477, 589, 589, 611, 611, 649, 649, 657, 658, 660, 660, 729, 730, 800, 800], "ζ = 1/4*": [-111, -109, 29, 29, 49, 73, 73, 128, 186, 186, 202, 202, 226, 226, 244, 244, 250, 250, 267, 267, 295, 314, 326, 337, 363, 363, 366, 366, 388, 397, 432, 432, 439, 443, 443, 450, 472, 472, 476, 476, 592, 592, 608, 608, 651, 651, 657, 658, 659, 659, 730, 730, 800, 800], "ζ = 1/2": [-110, -110, 54, 54, 54, 54, 95, 95, 194, 194, 194, 194, 237, 237, 237, 237, 256, 256, 256, 256, 304, 304, 332, 332, 365, 365, 365, 365, 393, 393, 439, 439, 439, 439, 444, 444, 473, 473, 473, 473, 600, 600, 600, 600, 655, 655, 655, 655, 658, 658, 730, 730, 800, 800]}}, "density_of_states": {"bin_width_cm-1": 50, "percent_of_modes": [1, 5, 5, 5, 12, 9, 10, 4, 8, 9, 3, 4, 6, 8, 4, 0, 4], "percent_imaginary": 2.9}, "mean_frequency_cm-1": null, "zero_point_energy_meV_per_atom": null, "vibrational_entropy_J_per_K_mol_atoms": null, "isochoric_heat_capacity_J_per_K_mol_atoms": null}, "ground_state": {"method": "r²SCAN", "program": "our DFT code", "energy_above_hull_meV_per_atom": 83, "magnetic_order": "none"}, "notes_on_the_results": {"notes": ["There are imaginary modes at 4 of the 4 wavevectors that were calculated. The lowest calculated mode is 112i cm⁻¹ at Γ. It has 52% of its kinetic energy on W and 47% on Ti, and moves the atoms mostly along c. Ti moves furthest. So the crystal would distort at 0 K, unless zero-point motion prevents it. Heat can make such a structure stable, which harmonic phonons can't show.", "The optical frequencies at Γ are without the shift of the longitudinal modes, which takes none above the highest.", "The sums over the modes don't count as values, since they need every mode to be real. With every imaginary mode, which is 2.9% of all, taken as a real one of the same size, the sums over the zone give a mean frequency of 393 cm⁻¹, a zero-point energy of 73.1 meV per atom, and at 298 K an entropy of 17.7 and a heat capacity of 18.2 J/(K·mol of atoms). The lowest gap in the spectrum runs from 778 to 800 cm⁻¹."]}, "run_times": {"this_property": ["Our DFT code, r²SCAN single point (18 atoms, 96 k-points): 24 s on 4 vCPUs (Intel Xeon).", "Our DFT code, r²SCAN single point, 47 runs: from 7 s (18 atoms, 96 k-points) to 40 s (36 atoms, 48 k-points) on 16 vCPUs, summing to 15 min.", "Our DFT code, r²SCAN DFPT permittivity and Born charges with their ground state (18 atoms, 48 k-points, further k-points of its own for the field's response): 17 s on 16 vCPUs (Intel Xeon).", "phonopy, phonon spectrum and thermal properties from given force constants (18 atoms): 5 s on 4 vCPUs (AMD EPYC).", "phonopy, phonon density of states from given force constants (18 atoms): 3 s on 4 vCPUs (AMD EPYC).", "phonopy, phonon dispersion from given force constants (18 atoms): 1 s on 4 vCPUs (AMD EPYC).", "Together these used 4.2 vCPU-hours."]}}